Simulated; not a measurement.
{"formula": "Ti4AuC3", "space_group": "P6_3/mmc", "property": "orbital make-up of the electronic states", "method": {"name": "r²SCAN, with Löwdin's projections of the states", "program": "our DFT code", "known_error": "In our tests on 61 crystals, our DFT code and VASP agreed within 0.05 eV on a centre and 1 point on a share nine times in ten, but another choice of orbitals often changes a share by 10 to 60% of itself, and typically moves a centre by 0.1 eV, or by 0.3 for an early metal's d and 0.7 for a metal's p."}, "notes": ["Our DFT code projects the states on free atoms' orbitals, made orthogonal by Löwdin's method, and our own script averages over energy, so counts and shares are approximate.", "A shell's centre is the mean energy of the middle 80% of its filled states, over all its element's atoms, and its marks are the means around their 10% and 90% points. Its count includes its share of the bonds, so a formally empty shell has one too.", "Energies are from the Fermi level, and states are counted down to −12 eV, or −17 for Ti 3d and C 2p. A shell may have gaps between its marks, so its centre is a mean and needn't be a level. Weight in a distant band can pull a mark far out, and the centre too.", "Densities of states are of both spins, and are converged to about 5%, except beside narrow peaks and in dips. Those at the Fermi level are averaged over about 0.1 eV, so beside a steep edge they take in its tail.", "The rest of the states lies in shells that aren't named, such as most elements' outer s, or in no orbital, as between the atoms. Most metals' empty p shells aren't projected on, so their neighbours' counts and shares take in part of that weight.", "These states are calculated without spin–orbit coupling, which would split Au 5d."], "values": {"filled_shells": {"Ti 3d": {"electrons_per_atom": 2.8, "centre_eV": -2.88, "lower_mark_eV": null, "upper_mark_eV": -0.4}, "Au 5d": {"electrons_per_atom": 9.6, "centre_eV": -4.75, "lower_mark_eV": -5.8, "upper_mark_eV": -3.2}, "C 2p": {"electrons_per_atom": 3.4, "centre_eV": -3.32, "lower_mark_eV": -5.0, "upper_mark_eV": -2.0}}, "states_at_the_fermi_level_per_eV_per_atom": 0.42, "mean_states_per_eV_per_atom_in_ranges_from_the_fermi_level": {"−1.5 to 0 eV": 0.32, "−0.3 to 0 eV": 0.51, "0 to 0.3 eV": 0.38, "0 to 1.5 eV": 0.48}, "shares_at_the_fermi_level_percent": {"Ti 3d": 75, "C 2p": 7, "Au 5d": 3, "the rest": 16}, "states_at_the_fermi_level_per_eV_per_atom_of_its_element": {"Ti 3d": 0.63, "Au 5d": 0.1, "C 2p": 0.076}}, "structure": {"cell": {"a": 3.077, "c": 23.481}, "sites": [["Ti", "4e", 0, 0, 0.1541], ["Ti", "4f", "1/3", "2/3", 0.0512], ["Au", "2c", "1/3", "2/3", 0.25], ["C", "2a", 0, 0, 0], ["C", "4f", "1/3", "2/3", 0.6086]], "relaxed_in": "r²SCAN", "starting_structure": "a calculated one from the Open Quantum Materials Database"}, "ground_state": {"method": "r²SCAN", "program": "our DFT code", "energy_above_hull_meV_per_atom": 4, "magnetic_order": "none"}, "notes_on_the_results": {"notes": ["Part of Ti 3d lies far down, among the s bands, which pull its lower mark down to −7.6 eV, so that isn't given as a value.", "Within 1.5 eV of the Fermi level the density of states, per eV and atom and averaged over about 0.1 eV, is highest (0.80) at +1.15 eV. It stays above half of that from +0.63 to +1.43 eV. Within 1.5 eV of the Fermi level it is lowest (0.16) at +0.40 eV."]}, "run_times": {"this_property": ["Our DFT code, r²SCAN single point with density of states (16 atoms, 507 k-points, 1,875-point k-mesh for the density of states): 20 s on 16 vCPUs (AMD EPYC)."]}}